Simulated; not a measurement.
{"formula": "C20H15AuN2Sn", "space_group": "C2/c", "property": "point defect", "of": {"defect": "H vacancy", "site_is_one_of": [["H", "4e", 0, 0.5148, 0.25], ["H", "8f", -0.0022, 0.0833, 0.9205], ["H", "8f", 0.1027, 0.3149, 0.1002], ["H", "8f", 0.1046, 0.4475, 0.1062], ["H", "8f", 0.1206, 0.0073, 0.8476], ["H", "8f", 0.1379, 0.4069, 0.639], ["H", "8f", 0.1983, 0.4883, 0.934], ["H", "8f", 0.2401, 0.1659, 0.4401]]}, "method": {"name": "r²SCAN+rVV10 supercell at one k-point, searched from several starting structures in PBEsol, corrected for its size, and set against HSE06's band edges", "program": "VASP 6.6.1, with our DFT code for the band edges and the permittivity, and pydefect 0.10.1 for the correction"}, "notes": ["The remaining notes are on the crystal's structure and ground state.", "The gap in r²SCAN+rVV10 is typically 20 to 30% too narrow, by our tests."], "caution": "Some of these results are doubtful; see the notes after them.", "structure": {"cell": {"a": 14.351, "b": 18.52, "c": 7.324, "beta": 113.14}, "sites": [["N", "8f", 0.1043, 0.1944, 0.5822], ["H", "4e", 0, 0.5148, 0.25], ["H", "8f", -0.0022, 0.0833, 0.9205], ["H", "8f", 0.1027, 0.3149, 0.1002], ["H", "8f", 0.1046, 0.4475, 0.1062], ["H", "8f", 0.1206, 0.0073, 0.8476], ["H", "8f", 0.1379, 0.4069, 0.639], ["H", "8f", 0.1983, 0.4883, 0.934], ["H", "8f", 0.2401, 0.1659, 0.4401], ["Au", "4c", 0.25, 0.25, 0], ["Sn", "4e", 0, 0.19, 0.25], ["C", "4e", 0, 0.3052, 0.25], ["C", "4e", 0, 0.4562, 0.25], ["C", "8f", 0.0575, 0.3434, 0.1667], ["C", "8f", 0.0582, 0.4185, 0.1682], ["C", "8f", 0.0774, 0.0852, 0.0183], ["C", "8f", 0.11, 0.1301, 0.1852], ["C", "8f", 0.1463, 0.0427, 0.9761], ["C", "8f", 0.1575, 0.2138, 0.7393], ["C", "8f", 0.2129, 0.132, 0.3087], ["C", "8f", 0.2178, 0.4097, 0.7352], ["C", "8f", 0.2487, 0.0454, 0.0992]], "relaxed_in": "r²SCAN+rVV10", "starting_structure": "a measured one from the Crystallography Open Database"}, "values": {"stable_charges": null, "transition_levels": null, "formation_energy_with_fermi_level_at_valence_band_top_eV": null, "formation_energy_with_fermi_level_in_mid_gap_eV": null}, "ground_state": {"method": "r²SCAN+rVV10", "program": "our DFT code", "energy_above_hull_meV_per_atom": 254, "magnetic_order": "none"}, "notes_on_the_results": {"notes": ["Charges from +3 to −1 were calculated, in a supercell of 156 atoms whose images lie 12.2 Å apart. There, at one mean-value k-point, away from Γ, VASP relaxed ten defect structures with PBEsol, and then, with r²SCAN+rVV10, the best at each charge that the defect held. A relaxation stops, often at its first step in the second functional, once it is predicted to gain under 4 meV more in the first or 8 meV in the second, and that gain is counted. One that runs out of steps may have up to 50 meV left. The size correction (after Kumagai and Oba) uses a static permittivity of 3.4 to 4.2 by axis. Of the eight sites that H has, only three were calculated.", "The band edges are HSE06's, by our DFT code, 4.9 eV apart. Aligned by the mean electrostatic potential, HSE06's valence-band top lies 0.36 eV below r²SCAN+rVV10's, and its conduction-band bottom 0.42 eV above r²SCAN+rVV10's, whose gap is 4.07 eV with the supercell's settings. These values leave out spin–orbit coupling, which narrows the ground state's gap by 0.08 eV. Unless it is said below, a deep level stays put while those edges move, so its depth changes by that edge's shift.", "The defect's levels aren't settled, since at a charge of +3, +2 and 0 a run didn't finish or didn't settle.", "The study goes on without counting those runs of the defect, so none of the numbers below is settled. That leaves no calculated state at a charge of +3 and +2, though one there may be stable. It may lie far lower, so any formation energy below may be far too high, and any charge beyond those that were calculated is a guess. As the Fermi level rises through the gap, the defect's charge goes from 0 to −1. (0/−1) lies 3.65 eV above the valence-band top and 1.20 eV below the conduction-band bottom.", "At a charge of 0, with one unpaired electron and 71% of the atoms' spin on one C, its nearest C (at first 1.09 Å away) moves about 0.05 Å outwards. At a charge of −1, its nearest C (at first 1.09 Å away) moves about 0.15 Å inwards.", "Formation energy, not settled: 2.24 eV with the Fermi level in mid-gap (2.24 eV at the valence-band top and 1.03 eV at the conduction-band bottom), with a chemical potential, counted from the element at 0 K, of −0.32 eV for H, in equilibrium with elemental C, solid CH₄ from the Materials Project and solid NH₃ from the Materials Project. By these energies the crystal can't form from H₂ and N₂ at 1000 K and 1 bar (−0.71 eV for H and −1.03 eV for N), so, of the growths that its competing phases allow, the one that needs the least of those gases is taken, whether or not it is the best. These energies put the crystal 254 meV per atom above its competing phases of other formulas, so it is taken as level with them, which narrows the chemical potentials' range or fixes them.", "At a charge of −1 the defect can capture a hole from the valence-band top, which frees 3.65 eV. Its luminescence isn't settled, since its levels aren't, so these numbers are only for information. The atoms then move, by 2.3 amu^½ Å in mass-weighted distance, and give 0.58 eV to phonons, so the emission peaks at 3.07 eV. Of that relaxation, 0.10 eV is the correction for the cell's size, mostly for the ions' polarisation beyond it. The motion and its forces are only those within the cell. By the forces that set off that motion, the phonons' mean energy is 112 meV, and so the Huang–Rhys factor is 5.2. That makes the band 0.60 eV wide at half its height in the cold, and 0.60 eV at 300 K. The two states' parabolas cross 4.1 eV up, which is the classical barrier to capture without light. Any error in HSE06's gap passes into these energies.", "At a charge of +3, +2 and 0 at least one starting structure didn't settle, or rearranged the whole cell, and is left out. It didn't settle on every site, so a lower one may have been missed."], "on_the_method": {"known_error": "This sort of defect wasn't checked systematically, but donors' levels deeper than 0.1 eV were 0.4 eV from measured ones on average, and anion vacancies' 0.6 eV; formation energies were 0.5 eV off for Schottky and Frenkel pairs, nearly all in halides, and a like calculation of neutral oxygen vacancies was 0.8 eV off."}}, "run_times": {"this_property": ["Our DFT code, r²SCAN single point, 2 runs (78 atoms): 8 s (12 k-points) and 18 s (45 k-points) on 16 vCPUs (AMD EPYC).", "Our DFT code, r²SCAN single point with band energies, 4 runs (78 atoms): from 15 s (12 k-points, bands at 10 k-points) to 38 s (12 k-points, bands at 55 k-points) on 16 vCPUs, summing to 95 s.", "Our DFT code, HSE06 single point with band energies (78 atoms, 9 k-points, bands at 3 k-points): 5.7 min on 32 vCPUs (Intel Xeon).", "Our DFT code, r²SCAN DFPT Γ-point phonons, permittivity and Born charges with their ground state (78 atoms, 12 k-points, further k-points of its own for the field's response): 12 min on 16 vCPUs (Intel Xeon).", "pydefect, finite-size charge corrections, 6 runs: 2 to 3 s each on 4 vCPUs, summing to 13 s.", "Its runs, timed or not, include those on the perfect crystal, and any on an element, but not those behind its hull of competing phases."]}}